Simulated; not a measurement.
{"formula": "Ni4PtZn3", "space_group": "Pmma", "property": "Bader charges", "method": {"name": "r²SCAN, with Bader's analysis of the density", "program": "our DFT code", "known_error": "In our tests on over 100 crystals, our DFT code's and VASP's mean charges of an element differed by 0.01 e in the median, and by about 0.3 e at most, in perchlorates, where our DFT code's match a calculation with all the electrons."}, "notes": ["Sites are numbered by element in the order of the structure's list, and are given only where an element's atoms differ by 0.05 e or more.", "A Bader charge is not an oxidation state: in a salt it's usually smaller, and in an alloy it also counts how the atoms share the space.", "Our own script averages the atoms' charges, and gives any maximum of the density on a bond between two like atoms of a non-metal or metalloid to those atoms.", "Electrons between the atoms, as in an electride, count as an atom's unless the density has a maximum there.", "The values leave out spin–orbit coupling."], "caution": "The crystal's structure or ground state is in some doubt; see the notes after the results.", "values": {"mean_charges_e": {"Ni": -0.05, "Pt": -0.79, "Zn": 0.33}, "charges_of_unlike_sites_e": {"Zn1": 0.35, "Zn2": 0.39, "Zn3": 0.24}, "mean_basin_volumes_Å3": {"Ni": 11.4, "Pt": 17.4, "Zn": 11.0}}, "structure": {"cell": {"a": 8.354, "b": 5.279, "c": 4.355}, "sites": [["Ni", "4g", 0, 0.2581, 0], ["Ni", "4k", 0.25, 0.2531, 0.3534], ["Pt", "2c", 0, 0, 0.5], ["Zn", "2d", 0, 0.5, 0.5], ["Zn", "2e", 0.25, 0, 0.8677], ["Zn", "2f", 0.25, 0.5, 0.8713]], "relaxed_in": "r²SCAN", "starting_structure": "a calculated one from the Alexandria database"}, "ground_state": {"method": "r²SCAN", "program": "our DFT code", "energy_above_hull_meV_per_atom": 72, "magnetic_order": "ferromagnetic", "kind_of_order_is_decided_in_this_method": false}, "notes_on_the_results": {"notes": ["The remaining notes are on the crystal's structure and ground state.", "The magnetic order is undecided, since the lowest states are too close to rank with confidence. DFT often gives a metal weak moments that the real one lacks, so this one's may not be real."]}, "run_times": {"this_property": ["Our DFT code, r²SCAN single point with Bader charges (16 atoms, 448 k-points, spin-polarised): 48 s on 16 vCPUs (AMD EPYC)."]}}